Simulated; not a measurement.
{"formula": "TiMnGa2", "space_group": "P4/mmm", "property": "magnetic ground state among collinear orders", "method": {"name": "r²SCAN", "program": "dft", "known_error": "On metals of V to Ni other than oxides and halides in our tests, it told rightly whether a magnet has a net moment or is an antiferromagnet in 82 of 96, made strong magnets' net moments 14% too large on average, and gave moments to 13 of 22 that have no magnetic order. Its competing phases and elements may have used any of our builds. Put on one zero, their energies agreed within 0.13 meV per atom in nine of ten, but about one magnetic run in fifty ended in another state."}, "notes": ["The moments are spins alone, and a site's is that within a sphere whose radius is about 0.4 of its atom's shortest bond.", "Moments that are too large can reverse the polarisation's sign, as they do in iron.", "In our tests r²SCAN made most magnetic metals' net moments too large, a few by over half. A weak moment can be several times too large, and even a large one may not be real."], "caution": "Some of these results are doubtful; see the notes after them.", "structure": {"cell": {"a": 2.786, "c": 7.633}, "sites": [["Ti", "1a", 0, 0, 0], ["Mn", "1b", 0, 0, 0.5], ["Ga", "2h", 0.5, 0.5, 0.2592]], "relaxed_in": "r²SCAN", "starting_structure": "a calculated one from the Alexandria database"}, "values": {"magnetic_order": "ferromagnetic", "kind_of_order_is_decided_in_this_method": false, "net_moment_μB_per_formula_unit": 3.32, "magnetisation_T": 0.65, "site_moments_μB": {"Ti": -0.06, "Mn": 3.48, "Ga": -0.06}, "spin_polarisation_at_fermi_level_percent": -29, "list_of_orders": [{"order": "parallel spins", "energy_meV_per_magnetic_atom": 0}, {"order": "spins opposed in none of the Mn–Mn pairs at 2.78 Å, none at 3.93 Å and all at 7.65 Å", "energy_meV_per_magnetic_atom": 4.3}, {"order": "spins opposed in half of the Mn–Mn pairs at 2.78 Å, half at 3.93 Å and all at 7.65 Å", "energy_meV_per_magnetic_atom": 71}, {"order": "spins opposed in 1/4 of the Mn–Mn pairs at 2.78 Å, half at 3.93 Å and none at 7.65 Å", "energy_meV_per_magnetic_atom": 77}, {"order": "spins opposed in all of the Mn–Mn pairs at 2.78 Å, none at 3.93 Å and none at 7.65 Å", "energy_meV_per_magnetic_atom": 192}]}, "ground_state": {"method": "r²SCAN", "program": "dft", "energy_above_hull_meV_per_atom": 37}, "notes_on_the_results": {"notes": ["By their coarse meshes of k-points, the list's energies can be several meV off.", "The polarisation is averaged over about 0.1 eV, and is negative since it favours the minority spin.", "The crystal lies 37 meV per atom above another structure of this formula, one from Alexandria in space group P4/mmm too but with its atoms arranged differently.", "The magnetic order is undecided, since the lowest states are too close to rank with confidence. One of them has opposed spins and no net moment, and the values are for another.", "This is the lowest state found from nine collinear starts. The list's distances and energies, per Mn, are from rougher runs with fewer k-points, on the structure relaxed from parallel spins. With the two compared states relaxed and with the full k-points, the best other state lies 2.4 meV per Mn higher. The list leaves out further states, from +172 up."]}}